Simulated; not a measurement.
{"formula": "Mn2PdTe4", "space_group": "C2/m", "property": "Bader charges", "method": {"name": "r²SCAN, with Bader's analysis of the density", "program": "our DFT code", "known_error": "In our tests on over 100 crystals, our DFT code's and VASP's mean charges of an element differed by 0.01 e in the median, and by about 0.3 e at most, in perchlorates, where our DFT code's match a calculation with all the electrons."}, "notes": ["Sites are numbered by element in the order of the structure's list, and are given only where an element's atoms differ by 0.05 e or more.", "A Bader charge is not an oxidation state: in a salt it's usually smaller, and in an alloy it also counts how the atoms share the space.", "Our own script averages the atoms' charges, and gives any maximum of the density on a bond between two like atoms of a non-metal or metalloid to those atoms.", "Electrons between the atoms, as in an electride, count as an atom's unless the density has a maximum there.", "The values leave out spin–orbit coupling.", "The remaining notes are on the crystal's structure and ground state.", "r²SCAN can give a metal moments that are too large, or that the real one lacks, and can choose the wrong order."], "values": {"mean_charges_e": {"Mn": 0.91, "Pd": -0.1, "Te": -0.43}, "charges_of_unlike_sites_e": {"Te1": -0.48, "Te2": -0.38}, "mean_basin_volumes_Å3": {"Mn": 12.9, "Pd": 18.5, "Te": 32.0}}, "structure": {"cell": {"a": 13.887, "b": 4.09, "c": 6.923, "beta": 118.92}, "sites": [["Mn", "4i", 0.2563, 0, 0.2858], ["Pd", "2a", 0, 0, 0], ["Te", "4i", 0.1128, 0, 0.4495], ["Te", "4i", 0.3634, 0, 0.0231]], "relaxed_in": "r²SCAN", "starting_structure": "a calculated one from the Alexandria database"}, "ground_state": {"method": "r²SCAN", "program": "our DFT code", "energy_above_hull_meV_per_atom": 71, "magnetic_order": "antiferromagnetic"}, "run_times": {"this_property": ["Our DFT code, r²SCAN single point with Bader charges (14 atoms, 288 k-points, spin-polarised): 52 s on 16 vCPUs (AMD EPYC)."]}}